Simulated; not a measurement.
{"formula": "Ti2Pd3In", "space_group": "P-3m1", "property": "optical response and colour of a metal", "method": {"name": "r²SCAN", "program": "dft", "known_error": "In our tests on 21 metals, its reflectance near 633 nm missed the measured one by 4 percentage points in the median, but by 19 to 28 in copper, TiN and AuAl₂, and in an earlier test by 38 in VN."}, "notes": ["The spectrum is that of independent particles, without local fields or spin–orbit coupling. The free electrons' damping isn't calculated, but taken as 0.1 eV. The transitions between bands are smeared by 0.1 eV, and their lifetimes, which would smooth peaks and dips, are left out.", "A reflectance is a flat surface's at normal incidence, and the colour is that of its mirror reflection in daylight. They and ε are means over polarisations. The film is free-standing and has that mean ε, and the sunlight is AM1.5G. The sphere is far smaller than the wavelength, and a value for a range is a mean over photon energy. The dip is the lowest clear local minimum from 390 to 750 nm, and its place is only rough.", "The lowest plasmon is taken as the first energy at which ε₁ rises through zero with an ε₂ under 2, or under 5 if that zero is sharp. The strongest peak of energy loss can lie far higher. Over 8 eV ε₁ often grazes zero, so the plasmon can be many eV wide, and another zero could have counted. Its energy hasn't been tested against measurement."], "values": {"unscreened_plasma_energy_of_free_electrons_eV": 2.3, "least_unscreened_plasma_energy_over_polarisations_eV": 2.19, "polarisation_of_plasmon_and_onset": "none, as they are those of the mean ε", "lowest_plasmon_eV": 11.63, "interband_onset_eV": null, "reflectance_percent": {"450 nm": 41, "550 nm": 43, "633 nm": 46, "650 nm": 47}, "permittivity_at_633_nm": {"ε1": 1.5, "ε2": 14}, "dip_in_reflectance": {"wavelength_nm": 480, "reflectance_percent": 40}, "interband_ε2": {"0.5 eV": 97, "0.75 eV": 50, "1 eV": 29, "1.25 eV": 24, "1.5 eV": 20, "2 eV": 14, "3 eV": 14, "5 eV": 8.8}, "colour_CIELAB": {"L*": 72, "a*": 3, "b*": 2, "C*": 3}, "sunlight_absorbed_by_an_opaque_piece_percent": 46, "daylight_through_a_10_nm_film_percent": 33, "width_of_hyperbolic_range_eV": 0.0, "absorption_of_a_small_sphere_in_water_um2_per_um3": {"400 to 700 nm": 14, "700 to 1350 nm": 6.7}, "mean_interband_ε2_from_800_to_2500_nm": 39}, "structure": {"cell": {"a": 4.495, "c": 11.179}, "sites": [["Ti", "1a", 0, 0, 0], ["Ti", "1b", 0, 0, 0.5], ["Ti", "2d", "1/3", "2/3", 0.1736], ["Pd", "2c", 0, 0, 0.2315], ["Pd", "2d", "1/3", "2/3", 0.4262], ["Pd", "2d", "1/3", "2/3", 0.9389], ["In", "2d", "1/3", "2/3", 0.6725]], "relaxed_in": "r²SCAN", "starting_structure": "a calculated one from the Alexandria database"}, "ground_state": {"method": "r²SCAN", "program": "dft", "energy_above_hull_meV_per_atom": 22, "magnetic_order": "none"}, "notes_on_the_results": {"notes": ["The free electrons' plasma energy is 2.30 eV (2.4 across c and 2.2 along c). The mean ε₁ first rises through zero at 1.85 eV, but with an ε₂ of 15 that is too damped to count as a plasmon. The lowest zero that is sharp, or has little loss, is the plasmon at 11.63 eV.", "Up to 8 eV, the mean ε₂ of the transitions between bands has a local peak of 18 at 3.8 eV. It is already over 1 at 0.3 eV, the lowest energy that is looked at, so no onset is given. A clear window, in which it stays under 1 just above the plasmon, is looked for only where the plasmon lies under 5 eV.", "At 633 nm, depending on the polarisation, it reflects 45% across c and 48% along c, a contrast of 2 points by the unrounded values.", "The absorption of a small sphere of it in water has no strong, clear peak between 0.5 and 5 eV, but rises to 61 μm² per μm³ by 5 eV. The sphere's plasmon needs ε₁ near −3.5 and a small ε₂.", "From 3.85 eV to 4.10 eV, ε₁ is negative for one polarisation and positive for another, and that is the widest of several such stretches. But to count as hyperbolic it has to be larger in size than ε₂ in both, and no such range is 0.05 eV wide. Within that stretch it comes nearest at 3.99 eV, where ε is −1.9 + 17i across c and 1.8 + 17i along c."]}, "run_times": {"this_property": ["r²SCAN single point with independent-particle optics (12 atoms, 400 k-points, 201 bands, k·p interpolation between the k-points): 2.3 min on 4 vCPUs (AMD EPYC)."]}}